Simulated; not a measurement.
{"formula": "Fe3O4", "space_group": "Fd-3m", "property": "the optical frequencies, with the atoms that move in each", "method": {"name": "lattice dynamics at Γ, starting from the crystal as relaxed in PBE+D3", "program": "our DFT code", "run_in": "PBE+D3", "as_run": ["Our DFT code calculated the vibrations at Γ by perturbation theory in PBE+D3, for the relaxed crystal, in its magnetic order."], "in_general": "The harmonic frequencies at the zone centre of the primitive cell are calculated in the ground state's own method and magnetic order, for a metal or an insulator. They leave out the longitudinal shift, anharmonicity and the rest of the zone, so they can't show that a crystal is stable. Against 15 or more crystals' measurements, r²SCAN's and HSE06's highest frequency was typically 2 or 3% off, more if soft. Our DFT code gives the force constants, or VASP the forces on displaced atoms, from which our own scripts take them. The scripts impose the crystal's symmetry and the acoustic sum rule, and find the modes.", "caveats": ["The ground state's runs didn't search the filling of the open d or f shell, so a state of lower energy, perhaps with a gap, may have been missed."]}, "notes": ["Our DFT code calculated the vibrations at Γ by perturbation theory in PBE+D3, for the relaxed crystal, in its magnetic order."], "caution": "Some of these results are doubtful; see the notes after them.", "structure": {"origin_choice": 2, "cell": {"a": 8.338}, "sites": [["Fe", "8a", 0.125, 0.125, 0.125], ["Fe", "16d", 0.5, 0.5, 0.5], ["O", "32e", 0.2544, 0.2544, 0.2544]], "relaxed_in": "PBE+D3", "starting_structure": "a measured one from the Crystallography Open Database"}, "values": {"lowest_optical_vibration_at_Γ_in_cm⁻¹": 136, "highest_vibration_at_Γ_without_the_longitudinal_shift_in_cm⁻¹": 616}, "notes_on_the_results": {"notes": ["Optical vibrations at Γ in cm⁻¹, each with the element that has the largest share of its kinetic energy: 136 (×3, 91% Fe), 160 (×3, 88% Fe), 176 (×2, 99% Fe), 199 (×3, 78% Fe), 262 (×2, 100% O), 269 (×3, 100% O), 287 (97% Fe), 319 (×3, 73% O), 328 (×3, 100% Fe), 349 (×3, 91% O), 406 (×3, 91% O), 426 (×2, 99% O), 538 (×3, 87% O), 554 (×3, 86% O), 605 (100% O), 616 (97% O).", "Each element's frequency in cm⁻¹, if one of its atoms moved in every primitive cell, all in step, with the other atoms held, as a root mean square over sites and directions: Fe 246 and O 411. The root mean square of all the frequencies at Γ, with the three acoustic ones as zero, is 350 cm⁻¹."], "on_the_method": {"caveats": ["D3's coefficients change steeply with this crystal's size, which may have given it a false cell, energy, modulus or magnetic order."]}}, "run_times": {"this_calculation": ["Our DFT code, PBE+D3 DFPT Γ-point phonons with their ground state (14 atoms, 9×9×9 k-mesh, spin-polarised): 4.5 min on 16 vCPUs (AMD EPYC)."]}}